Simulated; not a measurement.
{"formula": "Hf2Si0.5Ga0.5", "space_group": "I4/mcm", "property": "random alloy", "of": {"alloy": "Hf2Si1-xGax", "x": 0.5}, "method": {"name": "r²SCAN on a special quasirandom cell of 60 atoms, at 0 K and without the entropy of mixing", "program": "The DFT code, and icet 4.0 for the arrangement", "known_error": "We have no test on such alloys, and in our tests on eight alloys of two metals, the mixing energy missed the measured or fitted one by 17 meV per atom on average, and by 48 in Cu–Au."}, "notes": ["Neither end member was found to have moments, and the cell was calculated without spin.", "The distances are means over each shared site's 10 nearest atoms.", "The formation energy is relative to hcp Hf, α-Ga and diamond Si."], "structure": {"cell": {"a": 6.623, "c": 5.216}, "sites": [["Hf", "8h", 0.1551, 0.6551, 0], [{"Si": 0.5, "Ga": 0.5}, "4a", 0, 0, 0.25]], "relaxed_in": "r²SCAN", "starting_structure": "one between the relaxed Hf2Si and Hf2Ga, both begun in the structure of Hf2Si, which is a calculated one from the Materials Project"}, "values": {"mixing_energy_meV_per_atom": -1.1, "interaction_parameter_eV_per_shared_site": -0.013, "formation_energy_eV_per_atom": -0.629, "density_g_per_cm3": 11.79, "volume_Å3_per_atom": 19.06, "volume_above_vegards_law_percent": 0.1, "mean_nearest_neighbour_distances_Å": {"Hf–Si": 2.81, "Hf–Ga": 2.84, "Si–Si": 2.6, "Si–Ga": 2.61, "Ga–Ga": 2.62}}, "ground_state": {"method": "r²SCAN", "program": "dft", "energy_above_hull_meV_per_atom": 0}, "notes_on_the_results": {"notes": ["The mixing energy takes the end members on the cell's own k-points, and would be −1.6 meV per atom with them on their usual meshes. In our tests on small cells of metals, the k-points left errors of up to 4 meV per atom in the mixing energy.", "The structure is the supercell's average, in Hf2Si's symmetry, and the atoms lie up to 0.04 Å from its sites. A learned potential took the relaxation's first steps, and DFT finished it.", "Another structure of this formula, one from Alexandria in space group P4/mcc, is level with the crystal, and has nearly the same volume."]}, "run_times": {"this_property": ["r²SCAN single point, 5 runs (6 atoms): from 5 s (7×7×7 k-mesh, light settings) to 9 s (7×7×7 k-mesh, spin-polarised, light settings) on 4 vCPUs (AMD EPYC), summing to 37 s.", "r²SCAN relaxation (6 atoms, 7×7×7 k-mesh, 5 steps): 10 s on 4 vCPUs (AMD EPYC).", "r²SCAN single point with band energies (6 atoms, 8×8×8 k-mesh, bands at 216 k-points): 19 s on 4 vCPUs (AMD EPYC).", "r²SCAN single point with density of states (6 atoms, 6×6×6 k-mesh, 12×12×12 k-mesh for the density of states): 12 s on 4 vCPUs (AMD EPYC).", "r²SCAN+SOC single point with density of states (6 atoms, 6×6×6 k-mesh, 12×12×12 k-mesh for the density of states): 15 s on 16 vCPUs (AMD EPYC).", "The learned potential PET-MAD, first guess at the structure, which DFT may not use (6 atoms): 15 s on 4 vCPUs (Intel Xeon).", "r²SCAN single point, 18 runs: from 7 s (6 atoms, 256 k-points, light settings) to 42 s (6 atoms, 1,000 k-points) on 4 vCPUs (AMD EPYC), summing to 5.5 min.", "r²SCAN single point (60 atoms, 100 k-points): 8.1 min on 16 vCPUs (AMD EPYC).", "r²SCAN relaxation (6 atoms, 7×7×7 k-mesh, 4 steps): 12 s on 4 vCPUs (AMD EPYC).", "r²SCAN relaxation, 2 runs: 5 s (6 atoms, 768 k-points, 5 steps) and 5.9 min (60 atoms, 48 k-points, 4 steps) on 16 vCPUs (AMD EPYC).", "r²SCAN single point with band energies (6 atoms, 360 k-points, bands at 216 k-points): 21 s on 4 vCPUs (AMD EPYC).", "The learned potential PET-MAD, relaxations of the shaken end members, with the choice of their supercell (60 atoms): 26 s on 4 vCPUs (Intel Xeon).", "icet and the learned potential PET-MAD, search for a special quasirandom structure, and its relaxation to start DFT from (60 atoms): 29 s on 4 vCPUs (AMD EPYC).", "Together these used 4.4 vCPU-hours.", "Of these, the runs added for a random alloy's supercell (methods run: r²SCAN, a learned potential) used 4.3 vCPU-hours.", "A calculation may also rest on runs that weren't added for it.", "Its runs, timed or not, include those on its pure end members."]}}